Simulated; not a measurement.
{"formula": "RbCdInF6", "space_group": "Imma", "property": "electric field gradients and quadrupole couplings", "method": {"name": "r²SCAN", "program": "dft", "known_error": "In our tests on 74 crystals, 83 quadrupole couplings of various elements lay typically 10% from the measured ones, and within 25% four times in five, though small ones can be far off."}, "notes": ["The gradients are for atoms at rest. Vzz is the tensor's principal value of largest size. A coupling is the size of eQVzz/h, for the isotope's tabulated quadrupole moment Q (Stone, IAEA, INDC(NDS)-0833, 2021). A site's number counts its element's sites in the structure's order.", "Spin–orbit coupling is left out, which can move the gradients at and beside In. In our tests it moved some heavy elements' by next to nothing, and Bi's in Bi₂Se₃ by over half.", "The remaining notes are on the crystal's structure and ground state.", "The gap of a halide in r²SCAN is typically 25 to 35% too narrow, by our tests."], "caution": "Some of these results are doubtful; see the notes after them.", "structure": {"cell": {"a": 7.651, "b": 7.99, "c": 11.294}, "sites": [["Rb", "4e", 0, 0.25, 0.5858], ["Cd", "4c", 0.25, 0.25, 0.25], ["In", "4a", 0, 0, 0], ["F", "4e", 0, 0.25, 0.3398], ["F", "4e", 0, 0.25, 0.9449], ["F", "16j", 0.1965, 0.0418, 0.1212]], "relaxed_in": "r²SCAN", "starting_structure": "a calculated one from the Alexandria database"}, "values": {"sites": {"Rb": {"Vzz_1e21_V_per_m2": -2.2, "asymmetry": 0.22, "isotope": "87Rb", "quadrupole_coupling_size_MHz": 7.09, "highest_NQR_line_MHz": 3.57}, "Cd": {"Vzz_1e21_V_per_m2": -7.94, "asymmetry": 0.82}, "In": {"Vzz_1e21_V_per_m2": 5.85, "asymmetry": 0.55, "Vzz_axis": "at 84° to its shortest bond (to F)", "isotope": "115In", "quadrupole_coupling_size_MHz": 109, "highest_NQR_line_MHz": 17.8}, "F1": {"Vzz_1e21_V_per_m2": -5.77, "asymmetry": 0.91}, "F2": {"Vzz_1e21_V_per_m2": 9.83, "asymmetry": 0.25}, "F3": {"Vzz_1e21_V_per_m2": 7.92, "asymmetry": 0.54}}}, "ground_state": {"method": "r²SCAN", "program": "dft", "energy_above_hull_meV_per_atom": 56, "magnetic_order": "none"}, "notes_on_the_results": {"notes": ["By Löwdin's projections, In's p orbital along the axis of Vzz holds 0.33 electrons, and the two across it 0.33 each on average. These counts move charge from anions to cations, so they compare only between sites with like neighbours, and to about 0.03 electron. In our tests an imbalance of under 0.2 electron followed the gradient poorly.", "Where the asymmetry is near 1, Vzz's sign and axis say little."]}, "run_times": {"this_property": ["r²SCAN single point with electric field gradients (18 atoms, 5×5×5 k-mesh): 37 s on 4 vCPUs (Intel Xeon).", "r²SCAN single point (18 atoms, 5×5×5 k-mesh): 56 s on 4 vCPUs (Intel Xeon).", "Together these used 6.2 vCPU-minutes."]}}